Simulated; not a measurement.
{"formula": "BaFe2OS2", "space_group": "Pmmn", "property": "refractive index and optical absorption", "method": {"name": "r²SCAN by independent particles, moved to HSE06's gap, without excitons, local fields, phonons or spin–orbit coupling", "program": "dft", "known_error": "We have no test on magnets, and in our tests on 54 other crystals with direct gaps over 1.2 eV, it missed the refractive index measured below the gap by 3% on average."}, "notes": ["HSE06 can hold up moments and open a false gap in a compound that is really a metal, as many with one d electron or a mixed valence are.", "The onsets share the error of HSE06's gap. In our tests on 44 magnetic insulators of 3d metals, HSE06 missed the measured gap, mostly an edge of absorption, by 0.7 eV on average, and was usually too wide.", "The remaining notes are on the crystal's structure and ground state.", "r²SCAN can choose the wrong magnetic order, or give one to a crystal that really has none.", "r²SCAN puts the magnetic metals Cr, Fe and Co too low in energy beside many of their compounds, so this crystal's energy above the hull may be too high."], "caution": "Some of these results are doubtful; see the notes after them.", "values": {"refractive_index_at_long_wavelengths": 2.36, "electronic_permittivity": 5.55, "refractive_index_at_589_nm": 2.64, "refractive_index_at_589_nm_by_polarisation": {"along a": 2.81, "along b": 2.46, "along c": 2.63}, "birefringence_at_long_wavelengths": 0.274, "birefringence_at_589_nm": 0.595, "abbe_number": null, "onset_of_direct_absorption_at_1_per_μm_eV": 2.51, "onset_above_band_gap_eV": 0.02, "onset_of_direct_absorption_at_10_per_μm_eV": 2.55, "direct_absorption_at_589_nm_per_μm": 0, "efficiency_of_an_ideal_solar_cell_0.5_μm_thick_by_direct_absorption_percent": 12.3}, "structure": {"origin_choice": 2, "cell": {"a": 3.956, "b": 9.447, "c": 6.528}, "sites": [["Ba", "2a", 0.25, 0.25, 0.011], ["Fe", "4e", 0.25, 0.5729, 0.3872], ["O", "2b", 0.25, 0.75, 0.2607], ["S", "4e", 0.25, 0.5405, 0.7374]], "relaxed_in": "r²SCAN", "starting_structure": "a calculated one from the Materials Project"}, "ground_state": {"method": "r²SCAN", "program": "dft", "energy_above_hull_meV_per_atom": 16, "magnetic_order": "antiferromagnetic"}, "notes_on_the_results": {"notes": ["Every transition is moved up by 1.92 eV, which makes the least direct gap 2.50 eV, as in HSE06. That is also its band gap, to within 0.02 eV.", "The transition across r²SCAN's least direct gap is forbidden or nearly so: its Kane energy 2|p|²/m is under 0.01 eV. No transition at that point up to 3.0 eV higher has a mean Kane energy of 1 eV. But absorption is strong just above that gap, so the transition across the least direct gap doesn't describe the edge.", "The polarisations' onsets lie close together: their spread, from where one reaches 1 per μm to where all do, is 0.04 eV.", "Up to 9 eV, the mean ε₂, smoothed, has 6 peaks, of which the lowest in energy and the most prominent are 6.4 at 2.7 eV, 3.0 at 4.1 eV, 4.4 at 4.8 eV and 4.6 at 5.2 eV.", "The mean index rises by 1.3720 from 656 to 486 nm, for an Abbe number of 1.2, which doesn't count, since the crystal absorbs at or near those wavelengths.", "Sunlight (AM1.5G) offers 6.3 mA/cm² above the band gap of 2.49 eV, of which a film 500 nm thick on a mirror, with no reflection at its front, absorbs 6.1. With only the radiative loss of a perfect absorber with that gap, a film's efficiency would be 12.3%. That is as uncertain as the absorption near the edge.", "The shift exceeds the gap that it corrects, so the strength of the absorption near the edge is uncertain. Where that absorption is strong, the index is uncertain too, even at long wavelengths. In a magnet one shift for all transitions is crude, and those within an ion's own shell, which colour many such crystals, are missing. Its magnetic order, with its orbitals, has less symmetry than the given structure, and so adds to any difference between polarisations. Domains, or warmth, would average that part out.", "The order of its spins splits polarisations that the given structure makes alike, so the spread of the onsets is unsure, and the birefringence may owe something to that order.", "The remaining notes are on the crystal's structure and ground state.", "In its magnetic order, a distortion strains the crystal by up to 0.8% and shifts atoms by up to 0.04 Å, which is averaged out in the structure that is given.", "Without a U, the gap in r²SCAN of a compound with moments on an open d shell can be several times too narrow."]}, "run_times": {"this_property": ["HSE06 single point with band energies (24 atoms, 16 k-points, bands at 4 k-points, spin-polarised): 87 s on 16 vCPUs (AMD EPYC).", "r²SCAN single point with independent-particle optics, 2 runs (24 atoms, 96 k-points, spin-polarised): 53 s (1 k-point for the optics, 94 empty bands) and 35 min (154 empty bands) on 16 vCPUs (AMD EPYC).", "Together these used 9.9 vCPU-hours."]}}